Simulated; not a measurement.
{"formula": "Ca3AgAl3Si2", "space_group": "P-62m", "property": "optical response and colour of a metal", "method": {"name": "r²SCAN", "program": "dft", "known_error": "In our tests on 21 metals, its reflectance near 633 nm missed the measured one by 4 percentage points in the median, but by 19 to 28 in copper, TiN and AuAl₂, and in an earlier test by 38 in VN."}, "notes": ["The spectrum is that of independent particles, without local fields or spin–orbit coupling. The free electrons' damping isn't calculated, but taken as 0.1 eV. The transitions between bands are smeared by 0.1 eV, and their lifetimes, which would smooth peaks and dips, are left out.", "A reflectance is a flat surface's at normal incidence, and the colour is that of its mirror reflection in daylight. They and ε are means over polarisations. The film is free-standing and has that mean ε, and the sunlight is AM1.5G. The sphere is far smaller than the wavelength, and a value for a range is a mean over photon energy. The dip is the lowest clear local minimum from 390 to 750 nm, and its place is only rough.", "The lowest plasmon is taken as the first energy at which ε₁ rises through zero with an ε₂ under 2, or under 5 if that zero is sharp. The strongest peak of energy loss can lie far higher. Over 8 eV ε₁ often grazes zero, so the plasmon can be many eV wide, and another zero could have counted. Its energy hasn't been tested against measurement."], "structure": {"cell": {"a": 6.936, "c": 4.45}, "sites": [["Ca", "3f", 0.4284, 0, 0], ["Ag", "1a", 0, 0, 0], ["Al", "3g", 0.7572, 0, 0.5], ["Si", "2d", "1/3", "2/3", 0.5]], "relaxed_in": "r²SCAN", "starting_structure": "a calculated one from the Alexandria database"}, "values": {"unscreened_plasma_energy_of_free_electrons_eV": 2.29, "least_unscreened_plasma_energy_over_polarisations_eV": 2.13, "polarisation_of_plasmon_and_onset": "none, as they are those of the mean ε", "lowest_plasmon_eV": 13.91, "interband_onset_eV": null, "reflectance_percent": {"450 nm": 55, "550 nm": 60, "633 nm": 57, "650 nm": 55}, "permittivity_at_633_nm": {"ε1": 13, "ε2": 32}, "dip_in_reflectance": {"wavelength_nm": 700, "reflectance_percent": 49}, "interband_ε2": {"0.5 eV": 11, "0.75 eV": 11, "1 eV": 19, "1.25 eV": 36, "1.5 eV": 32, "2 eV": 34, "3 eV": 17, "5 eV": 5.9}, "colour_CIELAB": {"L*": 81, "a*": -2, "b*": 4, "C*": 4}, "sunlight_absorbed_by_an_opaque_piece_percent": 45, "daylight_through_a_10_nm_film_percent": 16, "width_of_hyperbolic_range_eV": 0.0, "absorption_of_a_small_sphere_in_water_um2_per_um3": {"400 to 700 nm": 13, "700 to 1350 nm": 3.5}, "mean_interband_ε2_from_800_to_2500_nm": 22}, "ground_state": {"method": "r²SCAN", "program": "dft", "energy_above_hull_meV_per_atom": 0, "magnetic_order": "none"}, "notes_on_the_results": {"notes": ["The free electrons' plasma energy is 2.29 eV (2.4 across c and 2.1 along c). The mean ε₁ first rises through zero at 0.39 eV, but with an ε₂ of 21 that is too damped to count as a plasmon. The lowest zero that is sharp, or has little loss, is the plasmon at 13.91 eV.", "Up to 8 eV, the mean ε₂ of the transitions between bands has local peaks of 37 at 1.2 eV and 34 at 2.0 eV. It is already over 1 at 0.3 eV, the lowest energy that is looked at, so no onset is given. A clear window, in which it stays under 1 just above the plasmon, is looked for only where the plasmon lies under 5 eV.", "Between 0.5 and 5 eV, a small sphere of it in water absorbs with its most prominent peak at 1.68 eV, where its cross-section for each volume is 6.8 μm² per μm³ and ε is 4.1 + 16i for the polarisation that absorbs most. By 5 eV that cross-section has risen further, to 97. The sphere's plasmon needs ε₁ near −3.5 and a small ε₂.", "From 3.11 eV to 4.48 eV, ε₁ is negative for one polarisation and positive for another, and that is the widest of several such stretches. But to count as hyperbolic it has to be larger in size than ε₂ in both, and no such range is 0.05 eV wide. Within that stretch it comes nearest at 3.76 eV, where ε is −8.2 + 9.1i across c and 4.9 + 7.8i along c."]}, "run_times": {"this_property": ["r²SCAN single point with independent-particle optics (9 atoms, 490 k-points, 69 empty bands, k·p interpolation between the k-points): 22 min on 4 vCPUs (AMD EPYC)."]}}